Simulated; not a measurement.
{"material": "amorphous SiO₂/largely crystalline HfO₂ with an oxide layer of 75% In and 25% Ti", "family": "dipole layers between amorphous silica and largely crystalline hafnia", "design": {"dopant": "In", "codopant": "Ti", "share": 25}, "added_cations_1e14_per_cm2": {"In": 5.44, "Ti": 1.81}, "method": "Learned potentials made this structure. NEP89 quenched the two films, and PET-MAD relaxed them, and then, with every mass set to 25 u, melted the middle of the stack at 5000 K, held it at 3200 K for 4.5 ps, cooled it to 1400 K in 9 ps and then to 100 K, and relaxed it. r²SCAN at 500 eV (PAW, Γ point, dipole correction) then relaxed it for up to 12 steps, towards 0.12 eV/Å. Atoms tagged 0 stayed where the potentials put them, and those tagged 2 moved as one body. The undoped stacks' and crystalline oxides' values were calculated beforehand in the DFT code, with the same PAW files. A threshold shift is the vacuum step of a blank, which is the same stack with a layer of HfO₂, less this stack's.", "check_against_measurements": "This method missed its check: for six elements, differences between mean shifts were 0.32 V off, where 0.25 was allowed and predicting no change gives 0.44. That supports a large change's direction, and not its size. The other quantities are unchecked. No measured shift was compared for In. Measured with Ti alone, in other stacks: about +0.25 V for 1 nm of its oxide (Maeng et al., Applied Physics Letters 96, 082905, 2010).", "limits": "There is no silicon channel, gate metal or fixed charge, and the layer was put at the interface by hand. The potentials have no explicit long-range electrostatics. PET-MAD's energies favour large dipoles more than r²SCAN's do, so it probably exaggerates differences between layers. The slab's free faces can set its gap. The melt's height is fixed by an assumed volume for each oxide, which the added thickness mostly repeats.", "note": "This is one small glass. Its step scatters from glass to glass by 0.6 to 1.2 V, depending on the layer, so only the mean of many is a prediction. A state's shares are as the DFT code divides it among the atoms, and another division would give other shares.", "zero_of_the_shifts": "The blank only adds HfO₂ to HfO₂, which should shift nothing, yet its vacuum step lies 0.26 ± 0.05 V from that of the stack with no layer, for an unknown cause. So the zero of these shifts is unsure by about that much, and those from the blank were mostly more negative than the measured ones. This layer's mean shift is negative from the blank and positive from the stack with no layer, so the calculation doesn't show which way it moves a threshold.", "threshold_shift_of_all_cells_V": {"mean": -0.043, "standard_error": 0.065, "cells": 127, "mean_from_the_stack_with_no_layer": 0.22}, "r2SCAN": {"vacuum_step_hafnia_less_silica_eV": -1.163, "slab_gap_eV": 3.417, "highest_filled_state_shares": {"O": 0.96, "Si": 0.0, "Hf": 0.02, "Ti": 0.01, "In": 0.01}, "lowest_empty_state_shares": {"O": 0.53, "Si": 0.02, "Hf": 0.06, "Ti": 0.1, "In": 0.29}, "threshold_shift_V": 0.072, "largest_force_left_eV_per_angstrom": 0.089, "dopants": {"In": {"effective_coordination_number": 4.7, "oxygen_bond_angstrom": 2.121, "share_of_its_oxygens_on_Si": 0.29, "share_of_its_oxygens_on_Hf": 0.67}, "Ti": {"effective_coordination_number": 4.09, "oxygen_bond_angstrom": 1.879, "share_of_its_oxygens_on_Si": 0.3, "share_of_its_oxygens_on_Hf": 0.4}}, "Si_O_Si_bridges": 43, "oxygens_on_one_Si": 10, "O_O_bonds": 0}, "structure_from_the_learned_potentials": {"cell_angstrom": [10.5, 10.5, 29.0], "elements": "O O O Si O O Si Si O O O O O O Si O O Si Si O O O Si O O Si Si Si Si O O O Si Si O O O O O O O O O Si O Si O O O O O O Si Si Si O Si O Si O Si O O Si O Si Si O O O O O O O Hf Hf O O O Hf O O O Hf O Hf Hf O O O O Hf O Hf O O Hf O Hf O Hf O O Hf O Hf O O O O O O Hf O O O O Hf Hf Hf O O O O O Hf O Hf O O O Hf Hf Hf O O Hf O Hf O O O O O Ti In O In O In Ti O In O O O O O O In O O In O O", "tags": "010101000100110001111001111100000010100001110011001100111000000011110011212111122111122221111111211112222122122221112211222111121211211221221121111111111111111111111", "positions_angstrom": [[1.491, 1.993, 8.798], [2.185, 4.114, 10.134], [9.067, 2.102, 5.292], [4.366, 2.281, 18.436], [9.126, 8.83, 7.45], [4.598, 0.59, 15.731], [10.117, 4.784, 8.174], [3.852, 3.66, 6.461], [1.049, 8.034, 7.516], [5.13, 8.61, 10.085], [8.272, 7.332, 5.449], [5.706, 0.946, 8.019], [7.469, 2.059, 9.817], [0.399, 10.082, 9.095], [5.2, 6.271, 7.076], [8.322, 10.027, 5.254], [3.523, 3.583, 8.021], [0.785, 0.943, 9.862], [2.218, 4.361, 11.715], [10.155, 8.387, 17.753], [9.36, 8.982, 11.835], [2.605, 4.09, 5.549], [10.39, 8.672, 8.452], [1.824, 0.734, 11.155], [9.366, 6.254, 11.82], [8.535, 2.057, 11.064], [6.61, 8.896, 10.635], [9.76, 4.733, 11.307], [1.323, 4.971, 5.923], [8.034, 4.657, 5.646], [4.728, 7.453, 6.07], [4.507, 6.543, 8.523], [7.152, 0.854, 8.77], [3.943, 8.838, 6.366], [2.786, 7.676, 10.299], [4.949, 4.838, 6.371], [10.071, 4.77, 9.752], [9.481, 3.463, 7.47], [6.614, 1.457, 5.573], [8.233, 0.871, 7.551], [0.058, 4.29, 5.184], [7.256, 10.005, 9.641], [2.813, 3.005, 12.371], [3.97, 7.926, 9.202], [1.112, 4.947, 7.551], [1.286, 8.006, 5.904], [9.996, 1.696, 10.442], [3.793, 2.024, 10.19], [4.82, 10.1, 5.939], [6.773, 6.34, 7.337], [8.672, 3.614, 11.622], [10.08, 7.662, 9.675], [9.26, 3.594, 5.852], [5.319, 1.043, 6.429], [2.774, 2.905, 9.231], [1.472, 7.681, 12.767], [3.156, 1.567, 11.626], [9.29, 6.03, 7.534], [9.034, 8.709, 5.825], [0.013, 8.662, 5.176], [8.076, 6.075, 6.453], [2.578, 8.879, 5.515], [1.52, 6.485, 5.426], [8.101, 0.973, 5.928], [7.552, 7.575, 10.49], [2.803, 7.307, 11.894], [9.102, 7.693, 10.961], [3.046, 5.688, 12.012], [3.565, 8.89, 7.944], [4.25, 2.17, 6.033], [6.596, 9.315, 12.203], [2.019, 6.0, 14.763], [6.795, 5.436, 23.118], [4.556, 3.47, 19.549], [4.083, 5.673, 23.218], [4.596, 9.404, 19.622], [3.88, 8.048, 12.827], [8.19, 0.167, 18.037], [0.679, 3.152, 16.728], [4.199, 1.77, 23.257], [8.107, 0.322, 23.26], [8.13, 5.929, 17.632], [2.735, 5.736, 17.734], [9.322, 9.382, 19.326], [7.841, 3.196, 16.869], [6.864, 7.364, 22.432], [1.301, 3.629, 21.649], [5.161, 7.386, 23.651], [10.38, 3.554, 23.237], [7.27, 8.411, 16.495], [0.482, 0.023, 19.686], [8.542, 9.989, 13.406], [4.223, 8.416, 15.318], [0.869, 1.893, 18.727], [8.243, 1.342, 20.835], [5.233, 3.262, 14.674], [9.457, 9.144, 23.053], [5.021, 7.313, 19.367], [4.002, 5.482, 19.284], [5.444, 5.484, 17.615], [7.687, 2.084, 19.014], [7.923, 8.122, 23.824], [8.21, 6.246, 21.287], [9.073, 5.173, 22.812], [5.59, 2.02, 21.824], [9.519, 4.276, 16.994], [2.613, 2.18, 22.176], [4.793, 5.46, 21.403], [2.824, 8.816, 18.601], [2.229, 5.086, 22.655], [2.878, 0.062, 23.417], [8.382, 9.077, 21.343], [6.285, 3.942, 21.67], [9.67, 5.494, 15.385], [1.833, 3.312, 19.662], [3.26, 9.669, 21.114], [10.156, 6.833, 23.298], [4.072, 9.0, 22.887], [6.434, 7.233, 17.898], [6.606, 10.368, 16.666], [4.53, 3.721, 23.732], [5.391, 0.081, 23.378], [7.918, 3.36, 22.716], [1.908, 8.046, 16.425], [0.002, 7.583, 20.02], [1.476, 7.275, 18.37], [2.388, 6.48, 20.163], [9.284, 1.865, 22.594], [6.872, 10.241, 14.673], [0.105, 0.416, 23.205], [0.088, 5.559, 18.221], [9.138, 6.203, 19.519], [6.727, 0.18, 21.752], [3.111, 9.786, 16.818], [7.258, 3.853, 19.948], [2.776, 7.414, 23.113], [1.586, 0.284, 21.684], [5.22, 9.278, 17.62], [1.192, 6.891, 21.906], [5.697, 8.834, 21.484], [0.275, 1.922, 21.166], [10.392, 5.157, 21.162], [0.734, 8.86, 22.02], [7.846, 7.834, 19.202], [2.568, 7.988, 14.664], [0.923, 1.068, 15.269], [3.635, 0.872, 18.765], [5.113, 9.507, 13.657], [2.408, 2.522, 14.862], [9.133, 7.486, 16.21], [4.08, 1.938, 14.552], [5.908, 1.878, 17.832], [2.3, 4.394, 16.144], [2.229, 9.892, 14.788], [3.831, 3.103, 17.094], [9.665, 0.578, 14.559], [9.41, 8.118, 14.308], [1.569, 0.637, 17.182], [0.639, 4.565, 12.212], [5.913, 3.78, 16.55], [6.121, 0.225, 19.818], [8.172, 1.092, 12.253], [0.106, 6.43, 13.749], [4.082, 0.886, 12.806], [9.564, 2.73, 18.673]]}, "structure_after_r2SCAN": {"cell_angstrom": [10.5, 10.5, 29.0], "elements": "O O O Si O O Si Si O O O O O O Si O O Si Si O O O Si O O Si Si Si Si O O O Si Si O O O O O O O O O Si O Si O O O O O O Si Si Si O Si O Si O Si O O Si O Si Si O O O O O O O Hf Hf O O O Hf O O O Hf O Hf Hf O O O O Hf O Hf O O Hf O Hf O Hf O O Hf O Hf O O O O O O Hf O O O O Hf Hf Hf O O O O O Hf O Hf O O O Hf Hf Hf O O Hf O Hf O O O O O Ti In O In O In Ti O In O O O O O O In O O In O O", "tags": "010101000100110001111001111100000010100001110011001100111000000011110011212111122111122221111111211112222122122221112211222111121211211221221121111111111111111111111", "positions_angstrom": [[1.491, 1.993, 8.798], [2.163, 4.134, 10.115], [9.067, 2.102, 5.292], [3.926, 2.423, 18.362], [9.126, 8.83, 7.45], [4.23, 0.696, 15.658], [10.117, 4.784, 8.174], [3.852, 3.66, 6.461], [1.049, 8.034, 7.516], [5.054, 8.615, 10.084], [8.272, 7.332, 5.449], [5.706, 0.946, 8.019], [7.445, 2.107, 9.753], [0.382, 10.092, 9.078], [5.2, 6.271, 7.076], [8.322, 10.027, 5.254], [3.523, 3.583, 8.021], [0.738, 0.961, 9.843], [2.135, 4.381, 11.699], [9.701, 8.513, 17.618], [9.203, 9.019, 11.8], [2.605, 4.09, 5.549], [10.39, 8.672, 8.452], [1.764, 0.755, 11.134], [9.27, 6.261, 11.776], [8.474, 2.082, 11.023], [6.536, 8.896, 10.622], [9.692, 4.741, 11.288], [1.323, 4.971, 5.923], [8.034, 4.657, 5.646], [4.728, 7.453, 6.07], [4.507, 6.543, 8.523], [7.152, 0.854, 8.77], [3.943, 8.838, 6.366], [2.697, 7.658, 10.236], [4.949, 4.838, 6.371], [10.04, 4.772, 9.744], [9.481, 3.463, 7.47], [6.614, 1.457, 5.573], [8.233, 0.871, 7.551], [0.058, 4.29, 5.184], [7.21, 10.021, 9.662], [2.767, 3.029, 12.34], [3.923, 7.911, 9.192], [1.112, 4.947, 7.551], [1.286, 8.006, 5.904], [9.947, 1.711, 10.425], [3.768, 2.039, 10.182], [4.82, 10.1, 5.939], [6.773, 6.34, 7.337], [8.594, 3.63, 11.597], [10.044, 7.682, 9.679], [9.26, 3.594, 5.852], [5.319, 1.043, 6.429], [2.757, 2.922, 9.226], [1.24, 7.691, 12.638], [3.092, 1.586, 11.592], [9.29, 6.03, 7.534], [9.034, 8.709, 5.825], [0.013, 8.662, 5.176], [8.076, 6.075, 6.453], [2.578, 8.879, 5.515], [1.52, 6.485, 5.426], [8.101, 0.973, 5.928], [7.474, 7.576, 10.439], [2.618, 7.331, 11.839], [9.016, 7.718, 10.927], [2.925, 5.728, 12.012], [3.565, 8.89, 7.944], [4.25, 2.17, 6.033], [6.446, 9.283, 12.195], [1.694, 6.092, 14.682], [6.297, 5.565, 22.999], [4.121, 3.624, 19.46], [3.585, 5.802, 23.099], [4.112, 9.529, 19.533], [3.637, 8.135, 12.777], [7.727, 0.279, 17.939], [0.276, 3.243, 16.594], [3.701, 1.9, 23.138], [7.609, 0.451, 23.141], [7.635, 6.021, 17.497], [2.245, 5.867, 17.64], [8.856, 9.485, 19.222], [7.416, 3.29, 16.819], [6.366, 7.493, 22.312], [0.802, 3.758, 21.529], [4.663, 7.515, 23.532], [9.882, 3.682, 23.118], [6.796, 8.512, 16.349], [0.018, 0.143, 19.554], [8.288, 10.012, 13.36], [3.88, 8.527, 15.252], [0.465, 1.998, 18.603], [7.767, 1.462, 20.722], [4.883, 3.388, 14.621], [8.959, 9.273, 22.934], [4.542, 7.436, 19.271], [3.515, 5.621, 19.192], [4.941, 5.629, 17.497], [7.26, 2.215, 18.899], [7.425, 8.251, 23.705], [7.712, 6.375, 21.168], [8.575, 5.302, 22.692], [5.092, 2.149, 21.705], [9.112, 4.354, 16.893], [2.115, 2.309, 22.056], [4.295, 5.589, 21.284], [2.354, 8.944, 18.479], [1.73, 5.215, 22.536], [2.379, 0.191, 23.298], [7.884, 9.206, 21.223], [5.787, 4.071, 21.55], [9.292, 5.556, 15.281], [1.375, 3.45, 19.542], [2.755, 9.789, 20.996], [9.658, 6.962, 23.178], [3.574, 9.129, 22.768], [5.929, 7.372, 17.78], [6.182, 10.476, 16.571], [4.032, 3.85, 23.613], [4.893, 0.21, 23.258], [7.42, 3.489, 22.597], [1.497, 8.163, 16.286], [-0.508, 7.694, 19.893], [1.002, 7.41, 18.249], [1.896, 6.633, 20.048], [8.786, 1.994, 22.475], [6.573, 10.398, 14.589], [-0.393, 0.545, 23.086], [-0.401, 5.668, 18.112], [8.632, 6.296, 19.406], [6.229, 0.309, 21.632], [2.698, 9.889, 16.708], [6.822, 3.978, 19.848], [2.278, 7.543, 22.994], [1.088, 0.413, 21.565], [4.78, 9.394, 17.542], [0.694, 7.02, 21.787], [5.199, 8.964, 21.365], [-0.213, 2.049, 21.046], [9.892, 5.278, 21.038], [0.236, 8.989, 21.901], [7.38, 7.952, 19.054], [2.25, 8.118, 14.557], [0.597, 1.228, 15.141], [3.164, 1.038, 18.707], [4.882, 9.569, 13.599], [2.079, 2.65, 14.748], [8.649, 7.534, 16.137], [3.763, 2.057, 14.479], [5.461, 2.019, 17.761], [1.908, 4.496, 16.066], [1.874, 9.994, 14.646], [3.403, 3.229, 17.006], [9.349, 0.632, 14.52], [9.059, 8.171, 14.251], [1.187, 0.74, 17.05], [0.556, 4.528, 12.174], [5.509, 3.924, 16.507], [5.629, 0.345, 19.708], [8.014, 1.108, 12.162], [-0.17, 6.538, 13.745], [3.963, 0.907, 12.787], [9.157, 2.817, 18.549]]}, "run_times": ["melt and quench of 2 cells with the learned potential PET-MAD, 64 runs (165 atoms): 2,012 to 5,506 s each on 4 vCPUs (AMD EPYC, Intel Xeon).", "r²SCAN relaxation, 127 runs (165 atoms): 102 to 1,129 s each on 16 vCPUs (AMD EPYC, Intel Xeon).", "HSE06 single point, 4 runs (165 atoms): 474 to 1,427 s each on 16 vCPUs (AMD EPYC, Intel Xeon)."]}